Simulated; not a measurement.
{"formula": "Zn2NiO4", "space_group": "Imma", "property": "surface energy and work function", "of": {"face": "(0 1 1)", "termination": "half a plane of Ni, with Zn at 0.51 Å beneath it as cut"}, "method": {"name": "r²SCAN on a slab", "program": "dft", "known_error": "In our r²SCAN tests on four faces of Fe and Ni, work functions were 0.25 to 1.0 eV too low, and Fe's mean surface energy matched measurement; other magnets' are untested."}, "notes": ["The slab was started in the crystal's magnetic order, and no other was tried at the face.", "The surface stress is rough: in our test on one face of a metal, it went from 0.8 to 1.9 N/m with the mesh and the thickness.", "The cut leaves half of one plane on each side, and a face that ends in a whole plane can have very different values.", "The cut breaks 10.1 Ni–O (1.86 to 1.92 Å) and 6.8 Zn–O (1.92 Å) bonds per nm², for the two new faces together.", "The slab's atoms weren't shaken in DFT, so any distortion that orders the orbitals at the face may have been missed. In our tests with a U on six faces whose ions have a choice of orbitals, shaking lowered two surface energies, by 12 and 23%.", "The slab is bare and stoichiometric. A learned potential (PET-OMat) chose its cut and starting positions, from which r²SCAN relaxed it. A reconstruction may have been missed, and no other thickness was tried.", "The remaining notes are on the crystal's structure and ground state.", "Without a U, r²SCAN can turn an insulating oxide or halide with moments into a metal.", "r²SCAN can give a metal moments that are too large, or that the real one lacks, and can choose the wrong order."], "caution": "Some of these results are doubtful; see the notes after them.", "values": {"surface_energy_J_per_m2": 1.67, "work_function_eV": 5.06, "tensile_surface_stress_averaged_over_directions_N_per_m": -1.6, "outer_atoms_move_out_from_slab_middle_A": {"Ni": -0.14}}, "structure": {"cell": {"a": 5.752, "b": 5.781, "c": 8.505}, "sites": [["Zn", "4c", 0.25, 0.25, 0.25], ["Zn", "4e", 0, 0.25, 0.6441], ["Ni", "4a", 0, 0, 0], ["O", "8h", 0, 0.0133, 0.2191], ["O", "8i", 0.2187, 0.25, 0.9981]], "relaxed_in": "r²SCAN", "starting_structure": "a guess, made by putting other elements into another crystal's structure, and relaxing or resizing it with learned potentials", "slab": {"atoms": 84, "thickness_A": 14.3, "surface_cell": {"a": 5.89, "b": 10.04, "gamma": 88.4}}}, "ground_state": {"method": "r²SCAN", "program": "dft", "energy_above_hull_meV_per_atom": 41, "magnetic_order": "ferromagnetic", "kind_of_order_is_decided_in_this_method": false}, "notes_on_the_results": {"notes": ["In r²SCAN+U (U = 2.4 eV on Ni) the crystal is a metal. Here it's relaxed and cut without the U, which our slabs keep only for closed shells, or for magnets with a clear gap. The slab's d or f electrons may still have settled in other orbitals than the crystal's, which isn't checked directly.", "Another cut of this face gives 1.77 J/m², as the mean of its two sides.", "Another cut of this face gives 1.58 J/m², as the mean of its two sides.", "The remaining notes are on the crystal's structure and ground state.", "The magnetic order is undecided, since the lowest states are too close to rank with confidence."]}, "run_times": {"this_property": ["The learned potential PET-OMat, first guess at the structure, which DFT may not use (14 atoms): 13 s on 4 vCPUs (AMD EPYC).", "The learned potential PET-OMat, screening and relaxations of candidate slabs, 3 runs (at most 96 atoms): from 3.8 min (1 face) to 6.6 min (12 faces) on 16 vCPUs (AMD EPYC), summing to 15 min.", "r²SCAN relaxation in a fixed cell, 7 runs (spin-polarised, cell with vacuum): from 2.3 min (42 atoms, 49 k-points, 6 steps) to 11 min (84 atoms, 28 k-points, 7 steps) on 16 vCPUs, summing to 41 min.", "r²SCAN single point, 13 runs (spin-polarised): from 43 s (14 atoms, 1,400 k-points) to 5.4 min (84 atoms, 60 k-points, cell with vacuum) on 16 vCPUs, summing to 36 min.", "Together these used 25 vCPU-hours.", "These runs were for 7 cuts of its faces together."]}}